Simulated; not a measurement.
{"formula": "BaCaAuSi3", "space_group": "Fmmm", "property": "Mössbauer parameters", "of": {"nucleus": "197Au"}, "method": {"name": "r²SCAN", "program": "dft", "known_error": "Those of linear gold(I) were 11 to 38% too small, and those of square-planar gold(III) up to 1.9 mm/s off, most of all where the measured one is near zero."}, "notes": ["Spin–orbit coupling is left out, which can move the gradients at and beside Au. In our tests it moved some heavy elements' by next to nothing, and Bi's in Bi₂Se₃ by over half.", "The line was fitted to shifts from −1.47 to +2.45 mm/s, so one outside that range may be further off."], "structure": {"cell": {"a": 8.384, "b": 9.505, "c": 14.447}, "sites": [["Ba", "8h", 0, 0.2487, 0], ["Ca", "8f", 0.25, 0.25, 0.25], ["Au", "8i", 0, 0, 0.33], ["Si", "8i", 0, 0, 0.1645], ["Si", "16n", 0.2461, 0, 0.084]], "relaxed_in": "r²SCAN", "starting_structure": "a calculated one from the Open Quantum Materials Database"}, "values": {"sites": {"Au": {"isomer_shift_mm_per_s": null, "quadrupole_splitting_mm_per_s": 4.34, "Vzz_1e21_V_per_m2": 40.9, "asymmetry": 0.08, "Vzz_axis": "along b"}}}, "ground_state": {"method": "r²SCAN", "program": "dft", "energy_above_hull_meV_per_atom": 33, "magnetic_order": "none"}, "notes_on_the_results": {"notes": ["The parameters are for atoms at rest. Velocities are for the γ ray of 77.3 keV. The splitting has the sign of eQVzz, for the ground level's tabulated quadrupole moment Q of +547 mb (Stone, IAEA, INDC(NDS)-0833, 2021).", "At Au the isomer shift comes out as +3.98 mm/s.", "By Löwdin's projections in the DFT code, Au's d orbitals hold 9.58 electrons, and dxy + dx²−y² − (dxz + dyz)/2 − dz² is −0.08, with z along the axis of Vzz. These counts move charge from anions to cations, so they compare only between sites with like neighbours, and to about 0.03 electron. A positive imbalance makes Vzz more positive, but uneven p orbitals, which aren't counted, often outweigh it.", "The isomer shift is against a source in Pt, from the density at the nucleus by a straight line that is fitted to the measured shifts of 12 sites. It misses those by nearly a fifth of their range, so the shift isn't given as a value."]}, "run_times": {"this_property": ["r²SCAN single point with electric field gradients (12 atoms, 720 k-points): 95 s on 4 vCPUs (Intel Xeon).", "r²SCAN single point with electric field gradients on a coarser k-mesh as a check (12 atoms, 360 k-points): 39 s on 4 vCPUs (Intel Xeon).", "r²SCAN single point (12 atoms, 360 k-points): 11 s on 16 vCPUs (AMD EPYC).", "Together these used 12 vCPU-minutes."]}}